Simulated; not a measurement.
{"property": "formation energy and charge levels of a defect in a 2D semiconductor or insulator", "host": "monolayer MoSe₂ (2H)", "formula": "MoSe2", "defect": "an adatom of Cu", "symbol": "Cu_ad", "series": ["Adatoms on monolayer MoSe₂, with what is put in changing", "Monolayers with Cu as an adatom, with the host changing"], "method": "Plane-wave PAW DFT in our DFT code, on a free-standing monolayer that repeats only in its plane, with no symmetry and no vibrations. r²SCAN+rVV10 made 79 rough relaxations in a cell of 48 sites at one k-point, from different sites, remade bonds, random moves and net spins, and from the lowest neutral shapes among 120 relaxations in the learned potential PET-MAD and in another. r²SCAN+rVV10 relaxed the lowest few at each charge in the main cell of 108 sites at Γ, and HSE06, which has no dispersion here, relaxed the lowest few of those, and each charge's shape at the next. r²SCAN+rVV10 also tried HSE06's lowest. rev-vdW-DF2 relaxed only r²SCAN+rVV10's lowest, or failing that HSE06's. Each of these three functionals has its own lattice, which is held. Forces were brought under 0.025 eV/Å. The charges from −2 to +2 were tried. The screened hybrid is a single point on HSE06's structure. It is r²SCAN with a share of exact exchange that follows the sheet's calculated screening, from 6% at short range to 100% at long range. Spin–orbit coupling is only in the values that name it, which are single points with any moment along the normal. Each listed charge's lowest state in the main cell was tested by our DFT code's search for lower electronic states. A charged cell is corrected to a lone defect by our own form of the dielectric-slab correction (after Komsa and others, Phys. Rev. X 4, 031044), with r²SCAN+rVV10's static polarisabilities and the far atoms' potentials.", "lab_check_and_known_error": "This kind missed its lab check for levels, sites and ionisation energies, and passed it for the type of doping. The levels were measured by tunnelling in Mo and W dichalcogenides on substrates, while these sheets are free, and are themselves uncertain by 0.1 to 0.35 eV. With spin–orbit shifts added, HSE06's one-electron levels missed 21 measured depths by 0.30 eV on average (14% of the gap, against a mark of 10%), mostly by being shallower, and ordered 87% of clearly different pairs rightly. Its charge transition levels missed 12 by 0.29 eV (15%), the screened hybrid's by 0.27 (14%), and both ordered only 55% rightly. HSE06 had the measured type of doping in 24 of 26 cases, and the site, shape or spin in 10 of 14, some of them measured on thicker crystals, and two hosts' ionisation energies missed by 3% on average. Before doubtful measurements were set aside those were 25 of 29, 10 of 15 and, for three hosts, 6%. No formation energy was checked against a measurement. In r²SCAN+rVV10, and mostly in Mo and W dichalcogenides, a cell about twice as large moved formation energies and levels by 0.02 eV on average (under 1% of the mean energy or gap), though a shallow carrier's can move by 0.2. In that functional VASP repeated 49 formation energies to 0.02 eV on average (0.7% of their mean size), and 99 levels to under 0.01 eV (0.3% of the gap). In 59 cases from across this kind, a search with three times the starts found an HSE06 state that was over 0.1 eV lower (4% of a typical gap) at 10 of 195 charges, by up to 0.85 eV, though at none in a Mo or W dichalcogenide.", "definitions": "A defect counts as named while its guests stay near their sites and no other atom leaves its own by most of a bond. Other defects of the same atoms, such as swaps, weren't searched in full. Charge transition levels are thermodynamic, between the lowest shapes and spins found at each charge, and include the weakly screened energy of charging a sheet in vacuum. Of the band gaps, only the screened hybrid's and G₀W₀'s have that energy too, so a level just beyond another method's edge (a negative depth) can be inside a free sheet's gap. The screened hybrid's depths can be a few tenths of an eV too large, as its gap is mostly wider than G₀W₀'s and lacks spin–orbit coupling. A substrate or a dielectric would narrow the gap, and make donors and acceptors shallower. A carrier spreads over the cell if its mean weight on the outer half of the atoms is over 60% of that on all. A charge that is only such a carrier isn't counted, and a method that doesn't hold a charge has no value for its levels. A defect that is positive at mid-gap acts as a donor, and one that is negative as an acceptor, while a neutral one may still be a deep trap. There two charges are given where a level lies within 0.1 eV, and a neutral defect's spread carrier counts as given up. The screening length is 2π times the in-plane polarisability. One-electron levels are Kohn–Sham eigenvalues above that method's valence band, aligned by the far atoms with no charge correction. They're among the ten bands on either side of the last filled one, less those that spread over the cell. Without spin or spin–orbit coupling each holds two electrons. HSE06's solid reservoirs have r²SCAN+rVV10's cells, which are scaled to its own minimum unless they hold layers, chains or molecules. In a limit that is rich in one of the host's elements, the monolayer sets the other's, and no further compound is considered. A method in which the monolayer is unstable against its elements has no such limits. Heights count from the bent sheet, and nearest atoms are in Å from the defect's middle, with z along the normal. Moments are Hirshfeld's. A small v is a vacancy.", "notes": ["At the charge +2, r²SCAN+rVV10 didn't hold a further hole at the defect.", "At the charge -2, r²SCAN+rVV10 didn't hold a further electron at the defect.", "In the screened hybrid the charge -1 is stable over less than 0.15 eV, which is within the method's error."], "host_values": {"lattice_constants_Å": {"HSE06": [3.281], "r²SCAN+rVV10": [3.304], "rev-vdW-DF2": [3.304]}, "bonds_in_HSE06_Å": {"Mo–Se": [2.51]}, "band_gap_eV": {"HSE06": 1.98, "screened hybrid": 2.44, "r²SCAN+rVV10": 1.57, "rev-vdW-DF2": 1.49, "r²SCAN+rVV10 with spin–orbit coupling": 1.46, "G₀W₀ from r²SCAN, on HSE06's structure": 2.18}, "valence_band_from_the_vacuum_eV": {"HSE06": -5.72, "screened hybrid": -5.99, "r²SCAN+rVV10": -5.58, "rev-vdW-DF2": -5.53, "r²SCAN+rVV10 with spin–orbit coupling": -5.48}, "static_screening_length_in_r²SCAN+rVV10_Å": 49.5, "carriers_trapped_by_the_perfect_sheet": {"about": "In the same cells and methods, the sheet with no defect was searched for a pair of holes or of electrons that traps itself, from joined atoms and broken bonds, and in HSE06 for a single carrier, from a few distortions. A positive depth means that they are lower trapped than in the band, and a negative one that the state is metastable. No barrier to trapping was calculated, and none of this was checked against a measurement.", "states": [{"carriers": "an electron", "structure_in_HSE06": "No bond is made or broken. The largest moment is 0.53 μB, on Mo.", "transition": "(0/-1)", "below_the_conduction_band_eV": {"HSE06": -0.29, "screened hybrid": -0.07}}]}, "formation_energy_eV_per_formula_unit": {"HSE06": -2.31, "r²SCAN+rVV10": -2.05, "rev-vdW-DF2": -1.85}}, "formation_energy_when_neutral_eV": {"from fcc Cu": {"HSE06": 2.22, "r²SCAN+rVV10": 2.51, "rev-vdW-DF2": 2.34}}, "energy_released_as_the_free_neutral_atom_joins_the_sheet_eV": {"HSE06": 0.86, "r²SCAN+rVV10": 1.63, "rev-vdW-DF2": 1.26}, "charge_with_the_Fermi_level_at_mid_gap": {"HSE06": "+1", "screened hybrid": "+1", "r²SCAN+rVV10": "+1", "rev-vdW-DF2": "+1 or 0"}, "charges_stable_within_the_gap": {"HSE06": [1, 0], "screened hybrid": [1, 0, -1]}, "charge_transition_levels": [{"transition": "(+1/0)", "from_the_vacuum_eV": {"HSE06": -4.5, "screened hybrid": -4.58, "r²SCAN+rVV10": -4.63, "rev-vdW-DF2": -4.78, "r²SCAN+rVV10 with spin–orbit coupling": -4.63}, "above_the_valence_band_eV": {"HSE06": 1.22, "screened hybrid": 1.4, "r²SCAN+rVV10": 0.95, "rev-vdW-DF2": 0.76, "r²SCAN+rVV10 with spin–orbit coupling": 0.85}, "below_the_conduction_band_eV": {"HSE06": 0.76, "screened hybrid": 1.03, "r²SCAN+rVV10": 0.62, "rev-vdW-DF2": 0.74, "r²SCAN+rVV10 with spin–orbit coupling": 0.61}}, {"transition": "(0/-1)", "from_the_vacuum_eV": {"HSE06": -3.55, "screened hybrid": -3.58, "r²SCAN+rVV10": -3.66, "rev-vdW-DF2": -3.94, "r²SCAN+rVV10 with spin–orbit coupling": -3.65}, "above_the_valence_band_eV": {"HSE06": 2.18, "screened hybrid": 2.41, "r²SCAN+rVV10": 1.92, "rev-vdW-DF2": 1.6, "r²SCAN+rVV10 with spin–orbit coupling": 1.83}, "below_the_conduction_band_eV": {"HSE06": -0.2, "screened hybrid": 0.03, "r²SCAN+rVV10": -0.35, "rev-vdW-DF2": -0.1, "r²SCAN+rVV10 with spin–orbit coupling": -0.36}, "notes_on_the_results": {"caution": ["In HSE06 and the screened hybrid the perfect sheet's own level for trapped electrons is deeper than this one or within 0.2 eV of it, so in this step the defect holds them little better, if at all."]}}], "agreement_of_the_methods": "HSE06, r²SCAN+rVV10 and rev-vdW-DF2 agree on the sign of the formation energy from the elements, and span 0.29 eV, or 12% of the largest. HSE06, screened hybrid, r²SCAN+rVV10 and rev-vdW-DF2 agree on its charge at mid-gap, though a level lies close to there. From the vacuum, the 4 functionals' (+1/0) levels span 0.28 eV, or 14% of HSE06's gap. From the vacuum, the 4 functionals' (0/-1) levels span 0.39 eV, or 20% of HSE06's gap.", "states": [{"charge": 1, "method": "HSE06", "net_spin_μB": 0, "structure": "One Cu lies 1.26 Å beyond the sheet's outer plane of atoms, in line with a site of Mo along the normal, with 3 Se at 2.36 Å and 1 Mo at 2.86 Å.", "Bader_charges_e": ["Cu +0.49"], "one_electron_levels_in_the_gap_eV": {"HSE06": ["1.75: empty, 50% on Mo, 27% on Se, 23% on Cu"], "r²SCAN+rVV10 with spin–orbit coupling": ["1.23 (×2): empty"]}, "charge_correction_eV": 0.79, "nearest_atoms": ["Cu 0.00 0.00 2.96", "Se 0.00 2.00 1.72", "Se 1.73 -1.00 1.72", "Se -1.73 -1.00 1.72", "Mo 0.00 0.00 0.10"]}, {"charge": 0, "method": "HSE06", "net_spin_μB": 1, "structure": "One Cu lies 1.37 Å beyond the sheet's outer plane of atoms, in line with a site of Mo along the normal, with 3 Se at 2.39 Å and 1 Mo at 2.99 Å.", "largest_moments_μB": ["Mo 0.47", "Cu 0.21"], "Bader_charges_e": ["Cu +0.34"], "one_electron_levels_in_the_gap_eV": {"HSE06": ["1.36: up, filled, 54% on Mo, 26% on Se, 20% on Cu"], "r²SCAN+rVV10 with spin–orbit coupling": ["1.15: filled"]}, "nearest_atoms": ["Cu 0.00 0.00 3.06", "Se 1.71 -0.99 1.72", "Se 0.00 1.97 1.72", "Se -1.71 -0.99 1.72", "Mo 0.00 0.00 0.08"], "next_states_found": [{"higher_by_eV": {"HSE06": 0.12}, "net_spin_μB": 1, "structure": "One Cu lies 1.67 Å beyond the sheet's outer plane of atoms, in a hollow, with 3 Se at 2.51 Å."}]}, {"charge": -1, "method": "HSE06", "net_spin_μB": 0, "structure": "One Cu lies 1.76 Å beyond the sheet's outer plane of atoms, in a hollow, with 3 Se at 2.53 Å.", "Bader_charges_e": ["Cu +0.11"], "one_electron_levels_in_the_gap_eV": {"HSE06": ["1.54: filled, 43% on Mo, 32% on Se, 25% on Cu"], "r²SCAN+rVV10 with spin–orbit coupling": ["1.24 (×2): filled"]}, "charge_correction_eV": 0.72, "nearest_atoms": ["Cu 0.00 0.00 3.45", "Se 0.00 -1.88 1.75", "Se -1.63 0.94 1.75", "Se 1.63 0.94 1.75", "Mo -1.62 -0.94 0.07", "Mo 0.00 1.88 0.07", "Mo 1.63 -0.94 0.07"], "next_states_found": [{"higher_by_eV": {"HSE06": 0.06}, "net_spin_μB": 0, "structure": "One Cu lies 1.63 Å beyond the sheet's outer plane of atoms, in line with a site of Mo along the normal, with 3 Se at 2.47 Å and 1 Mo at 3.27 Å."}]}], "lowest_neutral_shapes_of_the_search": [{"method": "r²SCAN+rVV10, roughly, in the small cell", "above_the_lowest_eV": 0.0, "net_spin_μB": 1, "structure": "One Cu lies 1.26 Å beyond the sheet's outer plane of atoms, in line with a site of Mo along the normal, with 3 Se at 2.33 Å and 1 Mo at 2.88 Å."}, {"method": "r²SCAN+rVV10, roughly, in the small cell", "above_the_lowest_eV": 0.18, "net_spin_μB": 1, "structure": "One Cu lies 1.47 Å beyond the sheet's outer plane of atoms, in a hollow, with 3 Se at 2.40 Å."}], "run_times": ["r²SCAN+rVV10 single point in our DFT code (48 atoms): 16 s on 4 vCPUs (AMD EPYC).", "r²SCAN+rVV10 rough relaxations of the search, up to eight in turn, in our DFT code, 15 runs (49 atoms): 137 to 11,261 s each on 4 vCPUs (AMD EPYC, Intel Xeon).", "relaxations with a learned potential, and not DFT (49 atoms): 9 s on one shared H100.", "relaxations with the learned potential PET-MAD, and not DFT (49 atoms): 85 s on 16 vCPUs (AMD EPYC).", "r²SCAN+rVV10 single point in our DFT code, 5 runs (108 to 109 atoms): 37 to 148 s each on 16 vCPUs (AMD EPYC, Intel Xeon).", "r²SCAN+rVV10 relaxation in our DFT code, 11 runs (109 atoms): 68 to 764 s each on 16 vCPUs (AMD EPYC, Intel Xeon, Intel Xeon 6975P-C).", "HSE06 single point in our DFT code (108 atoms): 18 s on one H200.", "HSE06 relaxation in our DFT code, 6 runs (109 atoms): 16 to 26 s each on one H200.", "HSE06 relaxation in our DFT code (109 atoms): 16 s on one H100.", "HSE06 search for a lower electronic state in our DFT code, 3 runs (109 atoms): 44 to 63 s each on one H200.", "r²SCAN+rVV10 search for a lower electronic state in our DFT code, 4 runs (109 atoms): 330 to 1,413 s each on 16 vCPUs (AMD EPYC, Intel Xeon).", "screened hybrid single point in our DFT code (108 atoms): 23 s on one H200.", "screened hybrid single point with a search for a lower electronic state in our DFT code, 3 runs (109 atoms): 46 to 110 s each on one H200.", "rev-vdW-DF2 single point in our DFT code (108 atoms): 30 s on 16 vCPUs (AMD EPYC).", "rev-vdW-DF2 relaxation with a search for a lower electronic state in our DFT code, 3 runs (109 atoms): 88 to 231 s each on 16 vCPUs (AMD EPYC).", "r²SCAN+rVV10 spin–orbit single point in our DFT code (108 atoms): 14 s on one H200.", "r²SCAN+rVV10 spin–orbit single point with a search for a lower electronic state in our DFT code, 3 runs (109 atoms): 20 to 42 s each on one H200.", "HSE06 search for a lower electronic state in our DFT code (109 atoms): 2,806 s on 32 vCPUs (Intel Xeon)."]}